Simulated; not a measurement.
{"material": "amorphous Sn₇₅Zn₁₄In₁₁ oxide", "nominal_atomic_percent": {"In": 3.92, "O": 64.35, "Sn": 26.74, "Zn": 4.99}, "how_its_cells_were_made": "The learned potential PET-MAD-S 1.6 cooled 6 melts of about 101 atoms (starting temperature 3400 to 3800 K) at 75 to 84 K/ps, with its pressure corrected to DFT's, to 45% of their starting temperature, and then to 300 K in a few ps. VASP, in r²SCAN+rVV10 without spin, then relaxed each glass's atoms and volume at 0 K. Springs kept the hot anions from pairing. So fast a quench leaves more disorder than a real glass has, and the composition may really crystallise or unmix.", "cell": "Number 1 of 6. One cell's values scatter about the glass's.", "atoms_in_the_cell": {"In": 4, "O": 65, "Sn": 27, "Zn": 5}, "structure": {"method": "A learned potential's quench, last relaxed in r²SCAN+rVV10 by our DFT code.", "cubic_cell_side_angstrom": 10.879, "positions_angstrom": {"In": [[6.11, 6.93, 9.92], [2.63, 0.73, 4.93], [5.02, 2.86, 5.44], [3.8, 5.76, 7.11]], "O": [[4.85, 3.89, 7.25], [5.91, 0.56, 4.82], [2.93, 6.29, 0.54], [3.72, 3.6, 1.33], [9.74, 4.01, 7.8], [3.57, 2.33, 9.53], [6.51, 2.38, 9.43], [9.95, 9.76, 7.65], [1.08, 3.98, 10.32], [8.68, 1.72, 3.82], [3.08, 8.95, 1.67], [9.28, 0.42, 1.25], [9.97, 3.28, 2.08], [2.28, 7.25, 4.05], [4.4, 0.46, 0.72], [9.61, 5.84, 1.72], [7.09, 4.84, 1.84], [4.88, 7.45, 2.94], [2.92, 2.92, 4.59], [7.69, 5.15, 6.91], [2.98, 7.62, 6.48], [1.37, 1.84, 1.82], [10.69, 3.66, 5.0], [9.3, 2.96, 10.3], [1.83, 5.25, 6.36], [1.2, 3.02, 7.67], [10.73, 6.52, 7.33], [7.65, 5.38, 9.55], [1.5, 10.88, 7.05], [7.8, 7.99, 9.03], [9.59, 1.53, 6.56], [2.02, 10.13, 10.52], [8.83, 0.89, 9.08], [4.97, 5.99, 5.27], [8.41, 4.61, 4.2], [3.64, 9.81, 5.15], [4.61, 8.32, 10.45], [6.83, 10.68, 10.21], [6.74, 2.1, 1.35], [10.51, 6.55, 4.46], [0.59, 0.94, 4.5], [4.43, 10.48, 8.44], [7.06, 10.66, 7.14], [1.28, 4.95, 2.58], [5.13, 4.84, 10.2], [0.23, 8.83, 5.31], [5.62, 2.85, 3.45], [1.56, 8.18, 8.85], [9.08, 8.33, 2.57], [3.95, 1.32, 6.5], [5.66, 6.41, 7.93], [5.69, 8.53, 5.92], [8.97, 10.15, 4.93], [2.7, 5.45, 8.89], [8.44, 7.63, 6.52], [7.5, 7.17, 4.17], [0.57, 10.32, 2.31], [6.79, 7.66, 0.9], [3.51, 0.68, 3.04], [10.3, 5.84, 9.71], [0.76, 7.81, 0.96], [9.9, 9.4, 10.15], [7.18, 2.64, 6.11], [0.73, 1.04, 9.35], [6.28, 10.11, 2.4]], "Sn": [[3.15, 4.2, 10.41], [10.18, 9.28, 1.2], [10.44, 1.32, 2.7], [7.79, 0.81, 5.47], [8.01, 1.42, 10.83], [8.89, 3.69, 5.95], [1.15, 7.11, 5.81], [1.97, 6.81, 2.19], [6.66, 6.75, 6.07], [6.3, 4.22, 8.58], [10.25, 2.18, 8.52], [10.2, 4.46, 0.34], [5.05, 10.39, 6.53], [10.68, 10.7, 5.99], [5.47, 0.99, 2.63], [8.91, 6.43, 8.27], [10.3, 4.83, 3.43], [0.67, 9.96, 8.93], [2.58, 8.14, 10.53], [4.12, 7.89, 4.73], [7.75, 6.63, 2.27], [0.82, 5.0, 8.32], [5.15, 8.79, 1.51], [9.23, 8.16, 4.67], [2.4, 0.1, 1.44], [8.18, 9.91, 8.72], [5.06, 0.92, 9.75]], "Zn": [[2.47, 3.23, 2.72], [1.53, 3.43, 5.76], [5.55, 4.01, 1.26], [7.59, 3.24, 2.99], [2.5, 1.53, 8.09]]}}, "density": {"method": "The volume that VASP's r²SCAN+rVV10 gave after the learned potential's quench.", "known_error": "It was 4% from the measured density (root mean square) in 45 oxide glasses and dense films.", "g_per_cm3": 6.49}, "thermal_conductivity": {"method": "Calculated by the harmonic theory of Allen and Feldman, in r²SCAN+rVV10 without spin, by our plane-wave PAW DFT code. That relaxed the cell's atoms again at its volume, to 0.003 eV/Å, and found its force constants by perturbation theory, at 500 eV and Γ. They were interpolated to 4×4×4 wavevectors, with the long-ranged forces of the Born charges. A mode's diffusivity sums its couplings to the others by the heat flux, and we gave that sum's delta function a Gaussian's standard deviation of 1.1 meV, which is four spacings of the lower half of the modes. The modes have Bose–Einstein statistics, and the structure is frozen at every temperature. Anharmonicity, the long free paths of sound waves, any electrons' heat and a film's interfaces are left out.", "known_error": "It usually reads low, and it failed its check on films. For about 55 bulk oxide glasses at room temperature, it gave a median 0.8 of the measured value, and 0.65 to 1.1 for eight in ten. About a quarter of those were measured as diffusivities, which we multiplied by our own heat capacities. For 19 oxide and nitride films the median was 0.8 too, but that range was 0.5 to 1.6, and it predicted the changes between one laboratory's films no better than assuming none. In–Zn and In–Ga–Zn oxides read 0.45 to 0.75, and no oxide of Hf or Zr could be checked. Other temperatures are nearly unchecked, and the cold values can be much lower still, as Si₃N₄'s was at 100 K.", "at_300_k_w_per_m_k": 0.806, "along_x_y_and_z_at_300_k_w_per_m_k": [0.879, 0.735, 0.804], "by_temperature_w_per_m_k": {"100 K": 0.442, "150 K": 0.585, "200 K": 0.686, "250 K": 0.757, "300 K": 0.806, "400 K": 0.867, "500 K": 0.9, "600 K": 0.92}}, "dielectric_response": {"method": "Perturbation theory in r²SCAN+rVV10 by our DFT code, on a shifted 2×2×2 mesh, with the ions' part from the harmonic modes at Γ. One soft mode can dominate that part in a cell.", "known_error": "These weren't themselves checked against measurements. In 356 oxide cells both constants were a median 2% above those of a method in VASP, whose static constant erred by about 25% against measured oxides. That one was 1.6 to 1.8 times too high for five of nine films with much La or Zr, and only 0.4 to 0.6 of the four highest measured constants, those of Nb₂O₅, SrTa₂O₆, LaLuO₃ and a bismuth borate.", "electronic_dielectric_constant": 4.26, "static_dielectric_constant": 16.4, "mean_born_charges_e": {"In": 3.34, "O": -2.06, "Sn": 4.06, "Zn": 2.21}}, "run_times": ["r²SCAN+rVV10 relaxation, perturbation theory with a field and Allen–Feldman sums in our DFT code (101 atoms): 844 s on 16 vCPUs (AMD EPYC)."]}